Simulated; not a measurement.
{"formula": "CuScS2", "space_group": "C2/m", "property": "large polarons", "method": {"name": "r²SCAN, by Fröhlich's model and Feynman's solution of it, from the band masses, the Born charges and the vibrations at Γ", "program": "dft", "known_error": "In our tests on six simple semiconductors and halides, the electrons' coupling lay within 20% of the value that follows from measurements in five (listed by Devreese, arXiv:cond-mat/0004497) and was half of it in CuCl (whose measured phonon we took from memory), and holes, edges of d or f bands and compounds of Pb, Bi or Po weren't tested."}, "notes": ["Masses are in electron masses, at the polar phonons' energy from each band edge, and α is the Fröhlich coupling. The model leaves out short-range forces, which can trap a carrier whatever its α.", "Here k is in the reciprocal vectors of the cell that is given.", "The remaining notes are on the crystal's structure and ground state.", "r²SCAN puts Cu's and Ag's filled d levels too high, so such a compound's gap is typically 0.6 to 1.1 eV too narrow, and can close."], "caution": "Some of these results are doubtful; see the notes after them.", "values": {"electron_frohlich_coupling": null, "electron_polaron_binding_meV": null, "electron_polaron_mass_m_e": null, "hole_frohlich_coupling": 0.759, "hole_polaron_binding_meV": 31, "hole_polaron_mass_m_e": 0.91, "mean_longitudinal_polar_phonon_meV": 41}, "structure": {"cell": {"a": 13.703, "b": 3.73, "c": 6.441, "beta": 118.02}, "sites": [["Cu", "4i", 0.0573, 0, 0.3806], ["Sc", "4i", 0.2522, 0, 0.2557], ["S", "4i", 0.1316, 0, 0.7979], ["S", "4i", 0.3713, 0, 0.7061]], "relaxed_in": "r²SCAN", "starting_structure": "a guess, made by putting other elements into another crystal's structure, and relaxing or resizing it with learned potentials"}, "ground_state": {"method": "r²SCAN", "program": "dft", "energy_above_hull_meV_per_atom": 0, "magnetic_order": "none"}, "notes_on_the_results": {"notes": ["ε∞ is 9.05 and ε₀ is 17.0, and 1/ε∞ − 1/ε₀, as a mean over directions, is 0.0506. The longitudinal polar modes that screen most lie between 33 and 46 meV.", "Electrons, at Γ: the conductivity mass is 0.87, and α uses ⟨√m⟩² = 0.98. Summed over the polar modes, α is 0.92, and with a mean phonon of 41 meV the length √(ħ/2mω) is 9.8 Å. The polaron is bound by 38.1 meV, and its mass is 1.0. With the band's anisotropy, the coupling adds to the polaron's mass, to first order, as α = 1.08 would in a round band. By direction and band, the masses run from about 0.51 to 3.4 or more, so one mass stands for them only roughly. None of these numbers for the electrons counts as a value, since in r²SCAN another valley at the zone-boundary point k = (0.5, 0.5, −0.5), or a flat stretch of the band, lies within 0.05 eV of their edge, and the model leaves that out.", "Holes, at Γ: the conductivity mass is 0.78, and α uses ⟨√m⟩² = 0.69, over 2 bands. Summed over the polar modes, α is 0.76, and with a mean phonon of 41 meV the length √(ħ/2mω) is 11.7 Å. The polaron is bound by 31.1 meV, and its mass is 0.91. With the band's anisotropy, the coupling adds to the polaron's mass, to first order, as α = 0.90 would in a round band. By direction and band, the masses run from about 0.27 to 1.6 or more, so one mass stands for them only roughly.", "Each band within 0.12 eV of an edge is calculated out to 0.4 Å⁻¹ from it, and interpolated smoothly between the calculated directions. The conductivity mass is from the carriers' mean squared speed in those bands, by Boltzmann's weights. Their kT is set to two fifths of the phonons' energy, so that a parabolic band's current would be carried at that energy.", "For the coupling and the range of masses, a band is taken as a parabola in each direction, which understates α and the polaron's mass where it flattens further out. Where it doesn't reach the phonons' energy, the parabola is fitted where it comes nearest to that, and is rough. In the coupling, a split-off band counts by its Boltzmann factor at 300 K, or is left out if it's over 0.04 eV away and flat in some direction. A polaron's mass is the conductivity mass times the factor that Feynman's whole solution gives for the ellipsoid that best fits its band.", "With so narrow a calculated gap, ε∞ and a light band's mass can be far off, and the polarons' values with them."]}, "run_times": {"this_property": ["r²SCAN DFPT Γ-point phonons, permittivity and Born charges with their ground state (8 atoms, 160 k-points, further k-points of its own for the field's response): 49 s on 16 vCPUs (AMD EPYC).", "r²SCAN single point with band energies, 3 runs (8 atoms, 60 k-points): from 10 s (bands at 7 k-points) to 23 s (bands at 105 k-points) on 4 vCPUs (Intel Xeon), summing to 46 s.", "Together these used 16 vCPU-minutes."]}}